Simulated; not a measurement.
{"step": "IrCl3* + BH2* → IrCl2* + BH2Cl*", "face": "Ir(111)", "about": "Part of a network of reactions for the thermal atomic layer deposition of Ir on itself. The slab was cut from the crystal at rev-vdW-DF2's lattice (a = 3.859 Å), and is 11.1 Å thick, with its lowest 67% of atoms held. In rev-vdW-DF2's tests of this slab with Cl, CO and an adatom, a finer k-mesh than the energies' moved an energy of adsorption by up to 0.02 eV (1.0%), a wider cell (where the site was the same) by 0.05 eV (2.3%), and more held layers by 0.06 eV (2.9%), where the percentages are of those energies' mean size.", "method": "Plane-wave PAW DFT in our DFT code. rev-vdW-DF2 made the structures and vibrations, from starts that learned potentials proposed, and r²SCAN+rVV10, optB88-vdW and RPBE are single points on those structures. optB88-vdW is close kin to rev-vdW-DF2, so their agreement shows little, and RPBE has no dispersion, so it binds large fragments too weakly. A star marks what is adsorbed. Each fragment is alone in its cell on a clean face, where a film that grows is crowded and rough. Energies are electronic, with no zero-point energy unless they say so. The slab is Ir96, with its lowest 64 atoms held, in a cell of 1.03 nm² by 30 Å, with a dipole correction. Its k-mesh is 2×2 shifted for structures and 3×3 shifted for energies, which are extrapolated from a Gaussian smearing of 0.2 eV. Each energy had a search for lower electronic states. rev-vdW-DF2's also tested for a magnet, and the other methods have spin only where it found one. Wavenumbers are with the slab held still, so by the reduced mass the stretch of a bond to one of its atoms is too low, by up to about half where that atom is much the lighter. Reactants and products are each at their lowest found, and apart, from runs that aren't among those timed here. For a metal complex that any cycle doses, a whole silane, H2, O2, O3 and N2O, that is only among the forms in which it lands from the gas. Atoms count as bonded within 1.22 times the sum of their covalent radii plus 0.1 Å, and hollows of different stacking aren't told apart.", "search": "The learned potential PET-MAD began 18 scans and 40 guesses with the bonds half made, and refined the lowest, which it also tried at 24 other places. Another learned potential climbed from 32 copies of the lowest tops. DFT tried 3 of the lowest paths, and a lower one may exist. Moves between sites and conformers are taken to be faster than the step. One calculator jumped between all these structures, which is the likely cause of any warning on its trajectory's energy.", "known_errors": ["Against 15 barriers of small molecules on Ru, Rh, Ir and NiAl, derived from measurements (three are those of functionals that match molecular beams, one of them RPBE), the mean absolute error was 0.41 eV (46% of the mean size) in rev-vdW-DF2, 0.50 (55%) in r²SCAN+rVV10, 0.35 (39%) in optB88-vdW and 0.16 (18%) in RPBE. On average rev-vdW-DF2 put the 7 from the gas 0.56 eV (77%) too low, the 5 splittings on the surface 0.29 eV (31%) too low and the 3 recombinations 0.28 eV (22%) too high. In rev-vdW-DF2, 29 differences between them of over 0.2 eV (0.87 on average) were 58% off, and 86% had the right sign. So rev-vdW-DF2 missed our pass mark (0.2 eV and 25%, with differences under 50% off and 85% right in sign). RPBE met it. Trends between faces are barely tested. No measured case had a halogen, a precursor or a large ligand, or was on Mo or a silicide.", "In all 26 whole reactions that were checked against tabulated enthalpies (of metal halides, carbonyls and RuO₄), all four methods put the way from the gaseous precursor to the film too far uphill, by a mean 1.6 to 1.9 eV a molecule (47% to 57% of the mean size). Their spread doesn't show this error, and how it's shared among the steps is unknown.", "A random 162 steps were searched again on PET-MAD alone, about three times as hard and from another seed. In rev-vdW-DF2 its top was over 0.1 eV lower (about 14% of a typical barrier) in 24, and that much higher in 11. Only 10 of the lower ones were converged saddles that lead to the products, and those were at most 0.5 eV lower.", "As a test of the program alone, VASP made r²SCAN+rVV10 single points on the same structures for 1099 steps of smaller fragments without spin. Its barriers differed from our DFT code's by a mean 0.004 eV (0.6% of their mean size), and by at most 0.03."], "outcome": "On the lowest proposed path DFT couldn't converge this step's saddle, so the barrier is only an estimate, which may be too high or too low. The top is no stationary point: DFT relaxed it with its reacting coordinates held where PET-MAD's path was highest, and with springs on any other bond within the adsorbate that was about to part. ", "reaction_energy_eV": {"rev-vdW-DF2": -0.09, "r²SCAN+rVV10": 0.04, "optB88-vdW": -0.18, "RPBE": -0.23, "signs": "differ"}, "in_rev-vdW-DF2": {"apart": {"IrCl3*": "Ir to 2 Ir; Cl to 1 Ir (×2)", "BH2*": "B to 3 Ir; H to 1 Ir (×2)", "IrCl2*": "Ir to 3 Ir; Cl to 1 Ir", "BH2Cl*": "B to 2 Ir; H to 1 Ir; Cl to 1 Ir"}, "at_the_top": {"bonds_to_the_slab_Å": {"Ir1–Ir(s)": [2.49, 2.54, 2.78], "Cl3–Ir(s)": [2.47], "Cl4–Ir(s)": [2.47], "B5–Ir(s)": [2.12, 2.14, 2.18], "H6–Ir(s)": [1.67]}, "own_bonds_Å": {"Ir1–Cl2": 2.54, "Ir1–Cl3": 2.32, "Ir1–Cl4": 2.32, "B5–H6": 1.4, "B5–H7": 1.2}, "bader_charge_e": -0.37, "bader_charges_e": {"Ir1": 0.45, "Cl2": -0.39, "Cl3": -0.32, "Cl4": -0.32, "B5": 0.95, "H6": -0.22, "H7": -0.5}, "work_function_eV": {"clean": 5.75, "with_it": 5.71}, "d_band_centre_of_the_bonded_atoms_when_clean_eV": -2.13, "largest_move_of_a_slab_atom_Å": 0.17, "wavenumbers_cm-1": "81i 50 68 74 114 120 139 151 178 185 281 290 318 357 418 538 620 701 1205 1881 2536"}}, "notes": ["Past the top further bonds part, to give IrCl2* + BCl* + 2 H*, so the path doesn't end at the equation's products, and any backward rate follows only from detailed balance."], "notes_on_the_results": {"doubts": ["IrCl2* is 0.15 eV higher in rev-vdW-DF2 in the lowest pose found with no bond past the usual limit."]}, "run_times": ["a search for a fragment's poses with the learned potential PET-MAD (100 atoms): 907 s on 16 vCPUs (AMD EPYC).", "a search for a step's saddles with the learned potential PET-MAD (103 atoms): 2,095 s on 16 vCPUs (AMD EPYC).", "rev-vdW-DF2 search for a saddle and its ends in our DFT code, with the learned potential PET-MAD choosing the steps, 2 runs (103 atoms): 1,353 to 7,921 s each on 16 vCPUs (AMD EPYC).", "rev-vdW-DF2 relaxation of a slab in our DFT code (96 atoms): 58 s on 16 vCPUs (AMD EPYC).", "rev-vdW-DF2 single point on a slab in our DFT code, with a search for lower electronic states, 3 runs (96 to 103 atoms): 37 to 723 s each on 16 vCPUs (AMD EPYC, Intel Xeon).", "r²SCAN+rVV10 single point on a slab in our DFT code, with a search for lower electronic states, 2 runs (96 to 103 atoms): 276 to 320 s each on 16 vCPUs (AMD EPYC).", "optB88-vdW single point on a slab in our DFT code, with a search for lower electronic states, 2 runs (96 to 103 atoms): 70 to 160 s each on 16 vCPUs (AMD EPYC, Intel Xeon).", "RPBE single point on a slab in our DFT code, with a search for lower electronic states, 2 runs (96 to 103 atoms): 52 to 102 s each on 16 vCPUs (AMD EPYC, Intel Xeon).", "searches for saddles and their ends with a learned potential, and not DFT (103 atoms): 14 s on one shared H100.", "rev-vdW-DF2 force constants of an adsorbate by finite differences in our DFT code, 2 runs (103 atoms): 466 to 841 s each on 16 vCPUs (AMD EPYC)."]}